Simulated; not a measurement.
{"formula": "Ba2YInTe5", "space_group": "Cmc2_1", "property": "phonon spectrum", "method": {"name": "harmonic phonons by finite displacements in r²SCAN+rVV10", "program": "The DFT code for the forces and phonopy 4.13 for the interpolation, with our own scripts for the force constants and sums", "known_error": "In our tests of r²SCAN on insulators without moments, the highest optical frequency at Γ, without any longitudinal shift, was typically 1.3% from the measured one (91 crystals) and the entropy at 298 K 1.2% (62), with nine in ten within about 6 and 4%, but one soft polar mode was 30% too low."}, "notes": ["The force constants are from frozen waves at 6 distinct wavevectors, on a superlattice that is at least 9 Å across.", "The LO–TO splitting is from Born charges and ε∞ found by perturbation theory with r²SCAN.", "On a superlattice under 10 Å across the displacements may be off by 5% or more, since it has few of the long waves on which they rest.", "The sums over the modes are given whether or not the crystal survives to each temperature, and leave out anharmonicity and thermal expansion.", "An instability between the calculated wavevectors could be missed, as could a weak one to a uniform strain.", "The Debye temperature is that of a Debye spectrum with the same mean frequency, and can lie far from the usual one, which rests on the sound waves.", "The dispersion's lines are in the reciprocal axes of the conventional cell, and run from Γ up to the wave that doubles the primitive cell. A point with * is interpolated, which is least sure for the lowest branches, and can make a real mode imaginary. At ζ = 0 the longitudinal modes have their shift for that direction. On a superlattice under 10 Å across, a low mode with * can be off by half or more, as one was in our test of HfVGe.", "Wavevectors q are in the reciprocal axes of the conventional cell. After ≡ comes the shortest equivalent one.", "The values leave out spin–orbit coupling.", "The remaining notes are on the crystal's structure and ground state.", "Without spin–orbit coupling, a narrow gap in r²SCAN+rVV10 of a compound of Sb, Te, Hg or Tl can be too wide as well as too narrow.", "With spin–orbit coupling a gap in r²SCAN+rVV10 is usually too narrow, so it needn't be nearer the real one than the gap without."], "values": {"has_imaginary_modes": false, "highest_frequency_cm-1": 202, "optical_frequencies_at_gamma_cm-1": [28, 34, 38, 38, 44, 47, 48, 48, 50, 54, 56, 57, 57, 59, 61, 61, 72, 74, 79, 82, 82, 84, 86, 91, 91, 92, 95, 96, 98, 100, 102, 108, 109, 110, 114, 118, 123, 127, 127, 130, 131, 133, 139, 154, 155, 157, 157, 164, 177, 195, 201], "frequencies_at_zone_boundary_cm-1": {"q = (0, 0, 1/2)": [18, 18, 25, 25, 32, 32, 42, 42, 45, 45, 49, 49, 52, 52, 55, 55, 64, 64, 65, 65, 74, 74, 86, 86, 88, 88, 89, 89, 91, 91, 97, 97, 102, 102, 110, 110, 115, 115, 123, 123, 126, 126, 130, 130, 136, 136, 155, 155, 157, 157, 175, 175, 202, 202], "q = (1, 0, 0) ≡ (0, 1, 0)": [19, 27, 28, 28, 34, 34, 39, 42, 44, 46, 46, 50, 51, 54, 56, 61, 62, 65, 68, 70, 74, 74, 79, 80, 81, 86, 87, 87, 91, 95, 99, 99, 103, 104, 108, 111, 111, 115, 119, 123, 127, 129, 130, 131, 135, 142, 157, 157, 161, 167, 171, 179, 195, 202], "q = (1, 0, 1/2) ≡ (0, 1, 1/2)": [26, 26, 32, 32, 33, 33, 39, 39, 46, 46, 50, 50, 51, 51, 58, 58, 63, 63, 66, 66, 71, 71, 81, 81, 87, 87, 89, 89, 91, 91, 96, 96, 102, 102, 111, 111, 115, 115, 122, 122, 128, 128, 130, 130, 136, 136, 157, 157, 164, 164, 175, 175, 200, 200], "q = (1/2, 1/2, 0)": [42, 42, 47, 48, 50, 52, 52, 54, 56, 59, 60, 61, 64, 67, 68, 71, 71, 74, 75, 76, 81, 81, 83, 83, 85, 87, 88, 90, 94, 97, 102, 105, 106, 107, 108, 109, 111, 112, 118, 119, 129, 129, 135, 136, 136, 138, 147, 147, 163, 165, 166, 166, 188, 191], "q = (1/2, 1/2, 1/2)": [44, 44, 48, 48, 49, 49, 54, 54, 57, 57, 63, 63, 64, 64, 68, 68, 70, 70, 76, 76, 82, 82, 83, 83, 88, 88, 91, 91, 94, 94, 103, 103, 107, 107, 108, 108, 111, 111, 119, 119, 129, 129, 136, 136, 137, 137, 147, 147, 164, 164, 165, 165, 190, 190]}, "dispersion_cm-1": {"(ζ, 0, 0)": {"ζ = 0": [0, 0, 0, 28, 34, 38, 38, 44, 47, 48, 48, 50, 54, 56, 57, 57, 59, 61, 61, 72, 73, 79, 82, 82, 84, 86, 91, 91, 93, 95, 96, 98, 100, 106, 108, 109, 110, 114, 119, 123, 127, 127, 131, 133, 139, 149, 154, 155, 157, 164, 175, 177, 195, 201], "ζ = 1/2*": [43, 43, 46, 47, 48, 50, 55, 55, 58, 59, 60, 61, 62, 66, 67, 70, 72, 75, 76, 77, 79, 82, 82, 84, 85, 87, 89, 89, 95, 97, 101, 106, 106, 107, 109, 109, 111, 112, 118, 119, 129, 129, 135, 136, 136, 138, 147, 147, 164, 164, 165, 167, 188, 191], "ζ = 1": [19, 27, 28, 28, 34, 34, 39, 42, 44, 46, 46, 50, 51, 54, 56, 61, 62, 65, 68, 70, 74, 74, 79, 80, 81, 86, 87, 87, 91, 95, 99, 99, 103, 104, 108, 111, 111, 115, 119, 123, 127, 129, 130, 131, 135, 142, 157, 157, 161, 167, 171, 179, 195, 202]}, "(0, ζ, 0)": {"ζ = 0": [0, 0, 0, 28, 34, 38, 38, 44, 47, 48, 49, 50, 54, 56, 57, 58, 59, 61, 63, 72, 74, 79, 82, 82, 84, 86, 91, 91, 92, 95, 96, 98, 100, 102, 109, 110, 111, 119, 121, 123, 127, 127, 130, 131, 139, 139, 155, 157, 157, 164, 172, 180, 195, 202], "ζ = 1/2*": [12, 15, 23, 28, 36, 37, 37, 42, 44, 46, 49, 50, 53, 56, 59, 59, 60, 62, 67, 70, 71, 79, 80, 81, 85, 85, 88, 89, 91, 95, 98, 99, 100, 103, 108, 110, 112, 117, 120, 123, 127, 128, 130, 131, 136, 142, 157, 157, 159, 165, 171, 179, 195, 202], "ζ = 1": [19, 27, 28, 28, 34, 34, 39, 42, 44, 46, 46, 50, 51, 54, 56, 61, 62, 65, 68, 70, 74, 74, 79, 80, 81, 86, 87, 87, 91, 95, 99, 99, 103, 104, 108, 111, 111, 115, 119, 123, 127, 129, 130, 131, 135, 142, 157, 157, 161, 167, 171, 179, 195, 202]}, "(0, 0, ζ)": {"ζ = 0": [0, 0, 0, 29, 34, 38, 38, 44, 48, 48, 48, 50, 54, 56, 57, 57, 60, 61, 62, 72, 73, 79, 82, 83, 84, 86, 91, 91, 92, 95, 96, 98, 100, 102, 108, 110, 114, 118, 122, 123, 127, 127, 130, 131, 133, 141, 154, 155, 157, 157, 171, 177, 201, 202], "ζ = 1/4*": [9, 13, 17, 26, 35, 36, 40, 44, 44, 46, 50, 51, 52, 53, 56, 57, 59, 62, 64, 69, 73, 77, 82, 85, 87, 87, 91, 91, 91, 93, 95, 98, 101, 102, 109, 110, 114, 117, 123, 123, 126, 127, 130, 131, 134, 139, 154, 155, 157, 157, 172, 176, 201, 202], "ζ = 1/2": [18, 18, 25, 25, 32, 32, 42, 42, 45, 45, 49, 49, 52, 52, 55, 55, 64, 64, 65, 65, 74, 74, 86, 86, 88, 88, 89, 89, 91, 91, 97, 97, 102, 102, 110, 110, 115, 115, 123, 123, 126, 126, 130, 130, 136, 136, 155, 155, 157, 157, 175, 175, 202, 202]}}, "density_of_states": {"bin_width_cm-1": 20, "percent_of_modes": [0, 5, 18, 16, 18, 15, 10, 6, 7, 3, 0]}, "mean_frequency_cm-1": 96, "mean_frequency_by_element_cm-1": {"Ba": 79, "Y": 126, "In": 113, "Te": 93}, "debye_temperature_of_the_mean_frequency_K": 184, "widest_gap_cm-1": 8, "branch_groups": [{"branches": 52, "range_cm-1": [0, 180], "kinetic_energy_percent": {"Te": 56, "Ba": 23, "Y": 11}}, {"branches": 2, "range_cm-1": [188, 202], "kinetic_energy_percent": {"In": 59, "Te": 38}}], "zero_point_energy_meV_per_atom": 17.8, "vibrational_free_energy_meV_per_atom": {"50 K": 16, "100 K": 8, "200 K": -24, "298 K": -67, "600 K": -244, "1000 K": -540}, "vibrational_entropy_J_per_K_mol_atoms": {"50 K": 9.3, "100 K": 21.8, "200 K": 37.5, "298 K": 47.1, "600 K": 64.4, "1000 K": 77.1}, "isochoric_heat_capacity_J_per_K_mol_atoms": {"50 K": 14.2, "100 K": 21.0, "200 K": 23.8, "298 K": 24.4, "600 K": 24.8, "1000 K": 24.9}, "isochoric_specific_heat_at_298_K_J_per_g_K": 0.197, "mean_on_site_force_constant_N_per_m": {"Ba": 56, "Y": 93, "In": 112, "Te": 76}, "rms_displacement_along_one_axis_at_298_K_Å": {"Ba": 0.121, "Y": 0.111, "In": 0.127, "Te": 0.116}, "rms_displacement_along_one_axis_at_0_K_Å": {"Ba": 0.043, "Y": 0.043, "In": 0.044, "Te": 0.042}, "rms_displacement_by_axis_at_298_K_Å": {"Ba": {"a": 0.106, "b": 0.128, "c": 0.128}, "Y": {"a": 0.103, "b": 0.116, "c": 0.113}, "In": {"a": 0.118, "b": 0.137, "c": 0.126}, "Te": {"a": 0.111, "b": 0.118, "c": 0.119}}}, "structure": {"cell": {"a": 4.545, "b": 20.228, "c": 14.189}, "sites": [["Ba", "4a", 0, 0.1191, 0], ["Ba", "4a", 0, 0.1304, 0.3663], ["Y", "4a", 0, 0.2088, 0.6642], ["In", "4a", 0, 0.444, 0.249], ["Te", "4a", 0, 0.049, 0.6316], ["Te", "4a", 0, 0.2922, 0.0207], ["Te", "4a", 0, 0.3097, 0.3174], ["Te", "4a", 0, 0.3563, 0.681], ["Te", "4a", 0, 0.4956, 0.921]], "relaxed_in": "r²SCAN+rVV10", "starting_structure": "a measured one from the Crystallography Open Database"}, "ground_state": {"method": "r²SCAN+rVV10", "program": "dft", "energy_above_hull_meV_per_atom": 0, "magnetic_order": "none"}, "notes_on_the_results": {"notes": ["The optical frequencies at Γ are without the shift of the longitudinal modes, which takes none above the highest.", "The zone's boundary is listed only where a wave doubles the cell. The softest mode there has 56% of its kinetic energy on Te, 26% on Ba and 11% on In, and moves the atoms mostly along b."]}, "run_times": {"this_property": ["r²SCAN+rVV10 single point, 145 runs: from 27 s (18 atoms, 64 k-points) to 3.5 min (36 atoms, 32 k-points) on 16 vCPUs, summing to 2.7 h.", "r²SCAN DFPT permittivity and Born charges with their ground state (18 atoms, 40 k-points, 360-point k-mesh for the density and further k-points of its own for the field's response): 3.8 min on 16 vCPUs (AMD EPYC).", "phonopy, phonon spectrum and thermal properties from given force constants (18 atoms): 3 s on 4 vCPUs (AMD EPYC).", "phonopy, phonon density of states from given force constants (18 atoms): 2 s on 4 vCPUs (AMD EPYC).", "phonopy, phonon dispersion from given force constants (18 atoms): 1 s on 4 vCPUs (AMD EPYC).", "Together these used 44 vCPU-hours."]}}